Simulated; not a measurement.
{"formula": "YCuTe2", "space_group": "P-42_1m", "property": "effective masses", "method": {"name": "r²SCAN+rVV10 without spin–orbit coupling or phonons, as the bare bands' conductivity masses, averaged over each edge's carriers at 300 K", "program": "The DFT code and BoltzTraP2 26.3.1", "known_error": "In our tests against HSE06 with spin–orbit coupling, r²SCAN's mean masses were 8% off for the electrons of 12 semiconductors and 13% off for the holes of nine, which were mostly too light."}, "notes": ["A carrier's mass is the harmonic mean over directions.", "The distance to the next band is the least at one k-point, among the states within 0.1 eV of the edge.", "Spin–orbit coupling on its heavy atoms can change the masses markedly.", "Spin–orbit coupling splits a degenerate valence top, and can make the holes' density-of-states mass lighter.", "Coordinates of k are in the reciprocal axes of the conventional cell.", "The remaining notes are on the crystal's structure and ground state.", "r²SCAN+rVV10 puts Cu's and Ag's filled d levels too high, so such a compound's gap is typically 0.6 to 1.1 eV too narrow, and can close.", "With spin–orbit coupling a gap in r²SCAN+rVV10 is usually too narrow, so it needn't be nearer the real one than the gap without."], "caution": "The crystal's structure or ground state is in some doubt; see the notes after the results.", "structure": {"cell": {"a": 6.889, "c": 4.729}, "sites": [["Y", "2c", 0, 0.5, 0.2253], ["Cu", "2a", 0, 0, 0], ["Te", "4e", 0.1996, 0.6996, 0.7391]], "relaxed_in": "r²SCAN+rVV10", "starting_structure": "a calculated one from the Alexandria database"}, "values": {"electron_mass_mₑ": 0.56, "electron_masses_by_direction_mₑ": {"in the ab plane": 0.66, "along c": 0.43}, "electron_density_of_states_mass_mₑ": 0.71, "effective_density_of_conduction_states_at_300_K_per_cm3": 1.5e+19, "conduction_bottom_at": "near k = (0, 0, 0.05)", "distance_to_the_next_conduction_band_eV": 0.04, "hole_mass_mₑ": 0.53, "hole_density_of_states_mass_mₑ": 0.85, "effective_density_of_valence_states_at_300_K_per_cm3": 2e+19, "valence_top_at": "Γ", "distance_to_the_next_valence_band_eV": 0.0}, "ground_state": {"method": "r²SCAN+rVV10", "program": "dft", "energy_above_hull_meV_per_atom": 110, "magnetic_order": "none"}, "notes_on_the_results": {"notes": ["Two bands meet at the valence top, to within 5 meV.", "The remaining notes are on the crystal's structure and ground state.", "Another structure of this formula, one from the Materials Project in space group P2/m, lies 88 meV per atom below the crystal."]}, "run_times": {"this_property": ["r²SCAN+rVV10 single point with band energies, 2 runs (8 atoms, 160 k-points): 11 s (bands at 1 k-point) and 35 s (bands at 36 k-points) on 4 vCPUs (Intel Xeon).", "r²SCAN+rVV10 single point with band energies, 5 runs (8 atoms, 160 k-points): from 7 s (bands at 113 k-points) to 24 s (bands at 320 k-points) on 16 vCPUs, summing to 58 s.", "BoltzTraP2, band interpolation and Boltzmann transport (8 atoms, 6 bands, 503 irreducible k-points): 12 s on 4 vCPUs (AMD EPYC).", "Together these used 19 vCPU-minutes."]}}